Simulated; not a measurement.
{"formula": "La3Ni6Sb5", "space_group": "Pmmn", "property": "plasma frequency and Fermi velocity", "method": {"name": "r²SCAN", "program": "The DFT code and BoltzTraP2 26.3.1", "known_error": "In our tests on 28 metals, its plasma frequencies missed the measured ones by 13% in the median and were mostly too high, most of all in the magnets Fe and FeSn, at 1.7 and 2.6 times the measured."}, "notes": ["BoltzTraP2 interpolated the bands from 440 irreducible k-points. The sums over the Fermi surface are at 300 K, without spin–orbit coupling. The plasma frequency is Drude's, unscreened. All electrons are taken to have one mean free path λ, which isn't calculated. Correlations that make electrons heavier are left out."], "values": {"plasma_frequency_eV": 2.6, "rms_fermi_velocity_1e5_m_per_s": 2.88, "resistivity_times_mean_free_path_1e-16_ohm_m2": 22.4, "lowest_plasma_frequency_eV": 1.91, "highest_plasma_frequency_eV": 3.42, "resistivity_times_mean_free_path_along_best_axis_1e-16_ohm_m2": 13.8, "resistivity_times_mean_free_path_along_worst_axis_1e-16_ohm_m2": 40.1}, "structure": {"origin_choice": 2, "cell": {"a": 4.322, "b": 12.91, "c": 10.177}, "sites": [["La", "2a", 0.25, 0.25, 0.2408], ["La", "4e", 0.25, 0.5833, 0.2521], ["Ni", "2b", 0.25, 0.75, -0.0038], ["Ni", "2b", 0.25, 0.75, 0.5115], ["Ni", "4e", 0.25, 0.0792, 0.0041], ["Ni", "4e", 0.25, 0.5738, 0.6143], ["Sb", "2a", 0.25, 0.25, 0.8761], ["Sb", "4e", 0.25, 0.1136, 0.5078], ["Sb", "4e", 0.25, 0.582, 0.8654]], "relaxed_in": "r²SCAN", "starting_structure": "a calculated one from the Alexandria database"}, "ground_state": {"method": "r²SCAN", "program": "dft", "energy_above_hull_meV_per_atom": 36, "magnetic_order": "none"}, "notes_on_the_results": {"notes": ["The plasma frequency is 3.42 eV along a, 2.23 along b and 1.91 along c, with a root mean square of 2.60. On their own k-mesh, these sums have 0.63 states per eV and atom at the Fermi level.", "The resistivity times λ is 13.8 × 10⁻¹⁶ Ω m² along a, 27.3 along b and 40.1 along c, with a harmonic mean of 22.4."]}, "run_times": {"this_property": ["r²SCAN single point with band energies, 7 runs (28 atoms, 84 k-points): from 48 s (bands at 36 k-points) to 4.0 min (bands at 440 k-points) on 16 vCPUs, summing to 16 min.", "BoltzTraP2, band interpolation and Boltzmann transport, 4 runs (28 atoms, 17 bands): from 2 s (36 irreducible k-points) to 4 s (440 irreducible k-points) on 4 vCPUs (AMD EPYC), summing to 11 s.", "Together these used 4.2 vCPU-hours."]}}